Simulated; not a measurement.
{"formula": "MgFeP2O7", "space_group": "P-1", "property": "magnetic ordering temperature, exchange couplings and magnons", "method": {"name": "r²SCAN+U (U = 2.5 eV on Fe) fit to collinear orders' energies, with a classical Monte Carlo", "program": "The DFT code and UppASD 6.0.2", "known_error": "On oxides and fluorides with a U it was mostly too low, and came within a quarter of the measured ordering temperature for 7 of 9 in our first test but only 1 of 11 in a second, where it gave 0.1 to 2 times the measured one, and it was far too high for a ferromagnetic iodide."}, "notes": ["The couplings are from the energies of collinear orders, with the relaxed crystal held. 23 runs were made, in cells of up to 44 atoms. The k-meshes have 18 to 48 points.", "The magnons are from linear spin-wave theory without anisotropy.", "The Curie–Weiss temperature is much rougher than an ordering temperature, and can have the wrong sign where couplings compete.", "A coupling's neighbours are the number of such pairs that an atom of its first site has, on average.", "With the same couplings, quantum spins S would have mean-field and Curie–Weiss temperatures (S + 1)/S times as large as these classical ones.", "With a U the couplings and magnons may still be too strong. Classical spins order too low, which can hide that in the temperature.", "The remaining notes are on the crystal's structure and ground state.", "In our tests on oxides, the gap in r²SCAN with a U missed measured ones by 0.5 eV on average, and was about as often too wide as too narrow.", "r²SCAN+U can choose the wrong magnetic order, or give one to a crystal that really has none."], "caution": "Some of these results are doubtful; see the notes after them.", "structure": {"cell": {"a": 6.145, "b": 6.7, "c": 7.012, "alpha": 77.73, "beta": 64.78, "gamma": 79.95}, "sites": [["Mg", "2i", 0.1946, 0.1619, 0.3814], ["Fe", "2i", 0.4091, 0.3073, 0.6968], ["P", "2i", 0.1426, 0.635, 0.195], ["P", "2i", 0.2661, 0.8195, 0.7435], ["O", "2i", 0.0949, 0.9242, 0.6394], ["O", "2i", 0.0954, 0.7547, 0.9871], ["O", "2i", 0.1123, 0.3299, 0.629], ["O", "2i", 0.2169, 0.4137, 0.167], ["O", "2i", 0.3204, 0.7485, 0.2164], ["O", "2i", 0.4041, 0.6287, 0.6467], ["O", "2i", 0.4455, 0.9607, 0.7274]], "relaxed_in": "r²SCAN+U (U = 2.5 eV on Fe)", "starting_structure": "a calculated one from the Materials Project"}, "values": {"neel_temperature_K": null, "mean_field_temperature_K": 15, "curie_weiss_temperature_K": 0.72, "model_keeps_the_order": true, "magnon_bandwidth_meV": 3.0, "fastest_magnon_speed_km_per_s": 0.68, "slowest_magnon_speed_km_per_s": 0.07, "mean_spins_with_what_they_induce_μB": {"Fe": 4.0}, "chief_couplings": [{"pair": "Fe–Fe", "distance_Å": 3.3, "neighbours": 1, "spins": "parallel", "J_meV": 2.06}, {"pair": "Fe–Fe", "distance_Å": 5.14, "neighbours": 1, "spins": "opposed", "J_meV": -0.06}, {"pair": "Fe–Fe", "distance_Å": 5.65, "neighbours": 1, "spins": "parallel", "J_meV": -0.02}, {"pair": "Fe–Fe", "distance_Å": 5.98, "neighbours": 1, "spins": "opposed", "J_meV": -0.03}, {"pair": "Fe–Fe", "distance_Å": 6.15, "neighbours": 2, "spins": "opposed", "J_meV": -0.46}, {"pair": "Fe–Fe", "distance_Å": 6.47, "neighbours": 1, "spins": "opposed", "J_meV": -0.01}, {"pair": "Fe–Fe", "distance_Å": 6.62, "neighbours": 1, "spins": "opposed", "J_meV": -0.01}, {"pair": "Fe–Fe", "distance_Å": 6.7, "neighbours": 2, "spins": "opposed", "J_meV": -0.39}, {"pair": "Fe–Fe", "distance_Å": 7.01, "neighbours": 2, "spins": "opposed", "J_meV": -0.01}, {"pair": "Fe–Fe", "distance_Å": 7.09, "neighbours": 2, "spins": "parallel", "J_meV": -0.01}]}, "ground_state": {"method": "r²SCAN+U", "program": "dft", "energy_above_hull_meV_per_atom": 31, "magnetic_order": "antiferromagnetic"}, "notes_on_the_results": {"notes": ["They are fitted to E = −Σ J e·e over pairs of unit vectors, so a positive J favours parallel spins. There are 12 couplings, out to 7.4 Å, which take in those of longer bonds. Of the couplings, 2 are too small to tell from none, and taken as none. The fit has no separate term for one bond within that reach, at 7.31 Å, so its coupling is either missing or taken in by others. The fit misses the energies by 0.01 meV per spin, where those energies span 3.8 meV per spin.", "All of one atom's couplings add up to: Fe +3.85 meV. In such a sum each counts as positive where it favours this order. In the model, parallel spins lie 1.8 meV per spin above this order, with the structure held.", "In the model this order is stable against every small turn, so no spiral, canting or other order lies lower.", "In a classical Monte Carlo (UppASD) it orders at 6.4 K, against 15 K in mean field. In one direction the order has next to no stiffness, so the Monte Carlo's figure depends much on the shape of the sample that was simulated, and isn't given as a value.", "The remaining notes are on the crystal's structure and ground state.", "The crystal lies 31 meV per atom above another structure of this formula, one from the Materials Project in space group P-1 too but with its atoms arranged differently."]}, "run_times": {"this_property": ["r²SCAN+U single point, 23 runs (spin-polarised): from 13 s (44 atoms, 18 k-points) to 39 s (44 atoms, 24 k-points) on 16 vCPUs, summing to 6.8 min.", "UppASD, classical Heisenberg Monte Carlo temperature scan with the model's ground state and spin waves (4 spins and 28 couplings per cell, supercells of some thousands of spins): 38 s on 16 vCPUs (Intel Xeon).", "Together these used 2.0 vCPU-hours."]}}